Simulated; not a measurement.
{"formula": "CaMnOSe", "space_group": "Cmc2_1", "property": "magnetic ground state among collinear orders", "method": {"name": "r²SCAN", "program": "dft", "known_error": "On insulators without a U in our tests, it told rightly whether a magnet has a net moment or is an antiferromagnet in 124 of 135, missed measured ordered moments by 0.4 μB on average, and gave an order to 9 of 22 that really have none. Its competing phases and elements may have used any of our builds. Put on one zero, their energies agreed within 0.13 meV per atom in nine of ten, but about one magnetic run in fifty ended in another state."}, "notes": ["The moments are spins alone, and a site's is that within a sphere whose radius is about 0.4 of its atom's shortest bond."], "caution": "Some of these results are doubtful; see the notes after them.", "structure": {"cell": {"a": 3.882, "b": 13.528, "c": 5.949}, "sites": [["Ca", "4a", 0, 0.1629, 0], ["Mn", "4a", 0, 0.4504, 0.1204], ["O", "4a", 0, 0.4262, 0.4495], ["Se", "4a", 0, 0.162, 0.4951]], "relaxed_in": "r²SCAN", "starting_structure": "a calculated one from the Open Quantum Materials Database"}, "values": {"magnetic_order": "antiferromagnetic", "kind_of_order_is_decided_in_this_method": true, "net_moment_μB_per_formula_unit": 0.0, "site_moments_μB": {"Mn": [3.73, -3.73]}, "list_of_orders": [{"order": "the ground state's order (spins opposed in all of the Mn–Mn pairs at 3.31 Å, all at 3.89 Å and half at 6.49 Å)", "energy_meV_per_magnetic_atom": -136}, {"order": "spins opposed in all of the Mn–Mn pairs at 3.31 Å, none at 3.89 Å and all at 6.49 Å", "energy_meV_per_magnetic_atom": -95}, {"order": "spins opposed in all of the Mn–Mn pairs at 3.31 Å, none at 3.89 Å and none at 6.49 Å", "energy_meV_per_magnetic_atom": -93}, {"order": "spins opposed in half of the Mn–Mn pairs at 3.31 Å, all at 3.89 Å and half at 6.49 Å", "energy_meV_per_magnetic_atom": -93}, {"order": "parallel spins", "energy_meV_per_magnetic_atom": 0}]}, "ground_state": {"method": "r²SCAN", "program": "dft", "energy_above_hull_meV_per_atom": 0}, "notes_on_the_results": {"notes": ["By their coarse meshes of k-points, the list's energies can be several meV off.", "Spins are opposed in all of the Mn–Mn pairs at 3.26 Å and in all at 3.88 Å. The spins form alternating (112) layers, 2.3 Å apart.", "This is the lowest state found from nine collinear starts. The list's distances and energies, per Mn, are from rougher runs with fewer k-points, on the structure relaxed from parallel spins. With the two compared states relaxed and with the full k-points, this state lies 145 meV per Mn below parallel spins. The list leaves out further states, from −50 up.", "Without a U, the gap in r²SCAN of a compound with moments on an open d shell can be several times too narrow."]}}